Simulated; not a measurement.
{"formula": "SmAsO4", "space_group": "I4_1/amd", "property": "Seebeck coefficient against doping and temperature", "of": {"carriers": "holes"}, "method": {"name": "Boltzmann equation at a constant relaxation time, on HSE06's bands without spin–orbit coupling, as our own script fitted them to its levels and r²SCAN's", "program": "Our DFT code and BoltzTraP2 26.3.1", "known_error": "In our only tests with gaps over 1 eV in r²SCAN, on three oxides and TiCoSb, whose gaps reach 2.2 eV, it fell short of all 14 measured coefficients, typically by a third. Those tests were with spin–orbit coupling."}, "notes": ["BoltzTraP2 interpolated the bands from 131 k-points that symmetry leaves distinct, and misses further points near the edges by about 2 meV.", "Each mass is that of one parabolic band with as many holes and the same conductivity or Seebeck coefficient.", "The values without an axis are for grains of all orientations side by side.", "While one sign of carrier conducts, the coefficient depends on how the relaxation time changes with energy, and not on its length. The second set of values has scattering in proportion to the density of states, which in doped crystals missed measurements by more, nearly always falling short, and sometimes had the wrong sign.", "Doping only moves the Fermi level in the static crystal's bands, which is crude at 10²¹ per cm³. Phonon drag and polarons are left out, and whether the crystal can be so doped or so heated isn't calculated.", "The remaining notes are on the crystal's structure and ground state.", "Sm is calculated as trivalent, with its 4f electrons held in the core, so their moment and levels are left out. Its PAW file is pslibrary's, regenerated with an added f projector that was set by agreement with VASP.", "Sm's empty 4f level may really lie below the conduction band, and narrow the gap.", "The gap in r²SCAN is usually too narrow, unless a real 4f level lies inside it."], "caution": "Some of these results are doubtful; see the notes after them.", "values": {"net_doping_per_cm3": [1e+18, 1e+19, 1e+20, 1e+21], "seebeck_coefficient_microvolt_per_K": {"300 K": [777, 579, 381, 188], "600 K": [844, 646, 448, 250], "900 K": [875, 677, 478, 280]}, "seebeck_coefficient_with_scattering_by_density_of_states_microvolt_per_K": {"300 K": [722, 524, 330, 156], "600 K": [812, 613, 415, 222], "900 K": [851, 652, 454, 257]}, "seebeck_coefficient_by_axis_microvolt_per_K": {"a": {"300 K": [770, 571, 374, 180], "600 K": [835, 637, 439, 242], "900 K": [868, 669, 471, 272]}, "c": {"300 K": [810, 612, 414, 218], "600 K": [873, 675, 476, 277], "900 K": [896, 698, 499, 300]}}, "conductivity_over_relaxation_time_1e18_per_ohm_m_s": {"300 K": [0.01, 0.1, 1.0, 10], "600 K": [0.0093, 0.093, 0.93, 9.2], "900 K": [0.0083, 0.083, 0.83, 8.2]}, "conductivity_over_relaxation_time_by_axis_1e18_per_ohm_m_s": {"a": {"300 K": [0.012, 0.12, 1.2, 12], "600 K": [0.011, 0.11, 1.1, 10], "900 K": [0.0091, 0.091, 0.91, 8.9]}, "c": {"300 K": [0.0055, 0.055, 0.56, 6.1], "600 K": [0.0067, 0.067, 0.67, 6.9], "900 K": [0.0067, 0.067, 0.67, 6.8]}}, "fermi_level_below_the_valence_band_top_eV": {"300 K": [-0.16, -0.1, -0.04, 0.03], "600 K": [-0.39, -0.27, -0.15, -0.02], "900 K": [-0.63, -0.45, -0.27, -0.08]}, "conductivity_mass_in_electron_masses": {"300 K": [2.8, 2.8, 2.8, 2.8], "600 K": [3.0, 3.0, 3.0, 3.1], "900 K": [3.4, 3.4, 3.4, 3.4]}, "seebeck_mass_in_electron_masses": {"300 K": [9.0, 9.0, 9.0, 8.6], "600 K": [7.6, 7.6, 7.6, 7.3], "900 K": [6.4, 6.4, 6.4, 6.2]}, "highest_power_factor_over_relaxation_time_1e10_W_per_m_K2_s": {"300 K": 35, "600 K": 58, "900 K": 64}, "doping_at_that_power_factor_per_cm3": {"300 K": 1e+21, "600 K": 1e+21, "900 K": 1e+21}, "seebeck_coefficient_at_that_power_factor_microvolt_per_K": {"300 K": 188, "600 K": 250, "900 K": 280}, "gap_of_these_bands_eV": 6.09}, "structure": {"origin_choice": 2, "cell": {"a": 7.204, "c": 6.389}, "sites": [["Sm", "4a", 0, 0.75, 0.125], ["As", "4b", 0, 0.25, 0.375], ["O", "16h", 0, 0.0706, 0.2048]], "relaxed_in": "r²SCAN", "starting_structure": "a calculated one from the Materials Project"}, "ground_state": {"method": "r²SCAN", "program": "our DFT code", "energy_above_hull_meV_per_atom": 0, "magnetic_order_without_4f_moments": "none"}, "notes_on_the_results": {"notes": ["The bands are r²SCAN's, corrected by a fit to HSE06's own levels at 54 k-points. Near the edges the fit misses a point that is left out of it by about 3 meV, on average.", "The bands have a gap of 6.09 eV, against a gap of 4.85 eV in r²SCAN. The 4f electrons of Sm are held in the core. That leaves out their moments, which would scatter the carriers, and their levels, which may lie in the gap and trap them.", "Within 0.3 eV of their top, the valence bands have maxima at Γ (one valley) and at a point near k = (0, 0, 0.38) (2 valleys, 0.05 eV lower). Here k is in the reciprocal axes of the conventional cell. Valleys with a barrier of under 15 meV between them count as one.", "These bands leave out spin–orbit coupling, which our DFT code can't give with the PAW files that we made to hold 4f in the core. It would change the coefficient wherever it splits or moves a band's edge. In VASP's r²SCAN, the bands have a gap of 4.78 eV with it, and a gap of 4.79 eV without.", "The highest power factor is sought among the dopings of 10¹⁷ to 10²¹ per cm³ that give the coefficient the carriers' own sign, and leave the Fermi level within 0.5 eV of the gap. At 300, 600 and 900 K it is still rising at one of those limits."]}, "run_times": {"this_property": ["Our DFT code, r²SCAN single point with band energies, 4 runs (12 atoms, 4×4×4 k-mesh): from 9 s (bands at 6 k-points) to 21 s (bands at 98 k-points) on 4 vCPUs (Intel Xeon), summing to 59 s.", "Gaussian-process model of a hybrid's correction to the bands, 3 runs: 1 s each on 4 vCPUs (AMD EPYC), summing to 3 s.", "Our DFT code, HSE06 single point with band energies, 2 runs (12 atoms, 3×3×3 k-mesh, light settings): 2.3 min (bands at 20 k-points) and 2.8 min (bands at 28 k-points) on 16 vCPUs (Intel Xeon).", "BoltzTraP2, band interpolation and Boltzmann transport (12 atoms, 12 bands, 131 irreducible k-points): 4 s on 4 vCPUs (AMD EPYC).", "BoltzTraP2, band interpolation and search for valleys (12 atoms, 12 bands, 131 irreducible k-points): 2 s on 4 vCPUs (AMD EPYC).", "Together these used 87 vCPU-minutes."]}}